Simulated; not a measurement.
{"formula": "Cs3Y2USe6", "space_group": "C2/m", "property": "orbital make-up of the electronic states", "method": {"name": "r²SCAN+rVV10, with Löwdin's projections of the states", "program": "our DFT code", "known_error": "In our tests on 61 crystals, our DFT code and VASP agreed within 0.05 eV on a centre and 1 point on a share nine times in ten, but another choice of orbitals often changes a share by 10 to 60% of itself, and typically moves a centre by 0.1 eV, or by 0.3 for an early metal's d and 0.7 for a metal's p."}, "notes": ["Our DFT code projects the states on free atoms' orbitals, made orthogonal by Löwdin's method, and our own script averages over energy, so counts and shares are approximate.", "A shell's centre is the mean energy of the middle 80% of its filled states, over all its element's atoms, and its marks are the means around their 10% and 90% points. Its count includes its share of the bonds, so a formally empty shell has one too.", "Energies are from the valence-band top, and states are counted down to −12 eV, or −17 for Cs 5p, Y 4d, U 6d and Se 4p. A shell may have gaps between its marks, so its centre is a mean and needn't be a level. Weight in a distant band can pull a mark far out, and the centre too.", "In reality the 5f states of U are much changed by spin–orbit coupling and by correlation, which are left out, so their figures are only a rough guide.", "The shares of the highest filled and the lowest empty state are means over any states that are degenerate with them. Those within 0.3 eV can differ, since a flatter band nearby can outweigh that state.", "The rest of the states lies in shells that aren't named, such as most elements' outer s, or in no orbital, as between the atoms. Most metals' empty p shells aren't projected on, so their neighbours' counts and shares take in part of that weight.", "The empty d shell of Cs isn't projected on, so the other atoms' shares take in part of that weight.", "The d shells of Y and U are wide enough to take in part of the neighbours' states, so their weight in the filled states can be too high.", "These states are calculated without spin–orbit coupling, which would split Cs 5p and Se 4p.", "The remaining notes are on the crystal's structure and ground state.", "A partly filled 5f shell has several states in r²SCAN, and a calculation can end in one that is up to 0.1 eV per atom above the lowest, with another gap and another ranking of the magnetic orders.", "The ground state's moments on uranium are the spins alone, without the orbital moments that spin–orbit coupling brings. The real moments on uranium, and their order, may be quite different, or they may vanish.", "r²SCAN puts the filled 5f levels of uranium too high and the empty ones too low, so the real gap may be much wider than r²SCAN's.", "The ground state's band edges weren't searched for again with spin–orbit coupling, so its gap with that may be too wide. The ground state's two gaps alone don't show whether spin–orbit coupling has inverted the bands.", "With spin–orbit coupling a gap in r²SCAN+rVV10 is usually too narrow, unless the bands are inverted, so it needn't be nearer the real one than the gap without.", "r²SCAN+rVV10 can choose the wrong magnetic order, or give one to a crystal that really has none."], "values": {"filled_shells": {"Cs 5p": {"electrons_per_atom": 6.0, "centre_eV": -10.15, "lower_mark_eV": -10.6, "upper_mark_eV": -9.9}, "Y 4d": {"electrons_per_atom": 1.7, "centre_eV": null, "lower_mark_eV": null, "upper_mark_eV": -2.9}, "U 6d": {"electrons_per_atom": 1.9, "centre_eV": null, "lower_mark_eV": null, "upper_mark_eV": -3.0}, "U 5f": {"electrons_per_atom": 3.2, "centre_eV": -0.15, "lower_mark_eV": -1.9, "upper_mark_eV": 0.0}, "Se 4p": {"electrons_per_atom": 4.9, "centre_eV": -3.36, "lower_mark_eV": -4.4, "upper_mark_eV": -2.5}}, "shares_within_0.3_eV_of_the_valence_band_top_percent": {"U 5f": 93, "Y 4d": 3, "Se 4p": 3, "the rest": 1}, "shares_within_0.3_eV_of_the_conduction_band_bottom_percent": {"Y 4d": 41, "U 6d": 22, "Se 4p": 6, "U 5f": 2, "the rest": 29}, "shares_of_the_highest_filled_state_percent": {"U 5f": 92, "Se 4p": 4, "Y 4d": 2, "the rest": 1}, "shares_of_the_lowest_empty_state_percent": {"Y 4d": 42, "U 6d": 23, "Se 4p": 5, "the rest": 31}}, "structure": {"cell": {"a": 7.387, "b": 12.794, "c": 8.676, "beta": 106.49}, "sites": [["Cs", "2a", 0, 0, 0], ["Cs", "4g", 0, 0.3345, 0], ["Y", "4h", 0, 0.1668, 0.5], ["U", "2d", 0, 0.5, 0.5], ["Se", "4i", 0.2221, 0, 0.6879], ["Se", "8j", 0.2332, 0.3297, 0.6886]], "relaxed_in": "r²SCAN+rVV10", "starting_structure": "a calculated one from the Alexandria database"}, "ground_state": {"method": "r²SCAN+rVV10", "program": "our DFT code", "energy_above_hull_meV_per_atom": 3, "magnetic_order": "antiferromagnetic"}, "notes_on_the_results": {"notes": ["Part of Y 4d lies far down, among the s bands, which pull its lower mark down to −12.1 eV, and can pull its centre too, which comes out at −4.31 eV, so neither is given as a value.", "Part of U 6d lies far down, among the s bands, which pull its lower mark down to −13.5 eV, and can pull its centre too, which comes out at −4.97 eV, so neither is given as a value.", "The highest energy at which Cs 5p holds most of the states is −9.79 eV, and the next band begins 4.80 eV above that."]}, "run_times": {"this_property": ["Our DFT code, r²SCAN+rVV10 single point with density of states, with its SCF unconverged (24 atoms, 48 k-points, 280-point k-mesh for the density of states, spin-polarised): 18 min on 16 vCPUs (Intel Xeon).", "Our DFT code, r²SCAN+rVV10 single point with density of states (24 atoms, 48 k-points, 280-point k-mesh for the density of states, spin-polarised): 22 min on 32 vCPUs (Intel Xeon).", "Together these used 16 vCPU-hours."]}}